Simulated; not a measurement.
{"formula": "CuFeAsO6", "space_group": "C2/c", "property": "refractive index and optical absorption", "method": {"name": "r²SCAN+U by independent particles, moved to HSE06's gap, without excitons, local fields, phonons or spin–orbit coupling", "program": "dft", "known_error": "We have no test on magnets, and in our tests on 54 other crystals with direct gaps over 1.2 eV, it missed the refractive index measured below the gap by 3% on average."}, "notes": ["HSE06 can hold up moments and open a false gap in a compound that is really a metal, as many with one d electron or a mixed valence are.", "The onsets share the error of HSE06's gap. In our tests on 44 magnetic insulators of 3d metals, HSE06 missed the measured gap, mostly an edge of absorption, by 0.7 eV on average, and was usually too wide.", "The remaining notes are on the crystal's structure and ground state.", "r²SCAN binds monovalent Cu in oxides too weakly against divalent Cu and the metal, by about 0.1 eV for each Cu atom in our test against measurement. So it makes Cu₂O unstable against CuO and Cu, though the real one is stable.", "r²SCAN+U can choose the wrong magnetic order, or give one to a crystal that really has none."], "caution": "Some of these results are doubtful; see the notes after them.", "structure": {"cell": {"a": 4.893, "b": 8.159, "c": 8.883, "beta": 96.01}, "sites": [["Cu", "4a", 0, 0, 0], ["Fe", "4e", 0, 0.3303, 0.25], ["As", "4e", 0, 0.663, 0.25], ["O", "8f", 0.117, 0.4958, 0.1374], ["O", "8f", 0.1599, 0.185, 0.6351], ["O", "8f", 0.1684, 0.172, 0.1348]], "relaxed_in": "r²SCAN+U (U = 2.5 eV on Fe)", "starting_structure": "a calculated one from the Alexandria database"}, "values": {"refractive_index_at_long_wavelengths": 2.78, "electronic_permittivity": 7.7, "refractive_index_at_589_nm": 3.36, "refractive_index_at_589_nm_by_polarisation": {"at 21° from c": 3.06, "along b": 3.44, "at 15° from a": 3.56}, "birefringence_at_long_wavelengths": 0.249, "birefringence_at_589_nm": 0.504, "abbe_number": null, "onset_of_direct_absorption_at_1_per_μm_eV": 2.17, "onset_above_band_gap_eV": 0.01, "onset_of_direct_absorption_at_10_per_μm_eV": 2.3, "direct_absorption_at_589_nm_per_μm": 0, "efficiency_of_an_ideal_solar_cell_0.5_μm_thick_by_direct_absorption_percent": 18.9}, "ground_state": {"method": "r²SCAN+U", "program": "dft", "energy_above_hull_meV_per_atom": 137, "magnetic_order": "antiferromagnetic", "kind_of_order_is_decided_in_this_method": false}, "notes_on_the_results": {"notes": ["Every transition is moved up by 1.48 eV, which makes the least direct gap 2.16 eV, as in HSE06. That is also its band gap.", "The transition across r²SCAN+U's least direct gap is forbidden or nearly so: its Kane energy 2|p|²/m is under 0.01 eV. The first transition at that point whose mean Kane energy is 1 eV or more lies 2.47 eV higher.", "Some polarisation reaches 1 per μm at 2.16 eV, and at 2.25 eV all of them do, a spread of 0.09 eV. The first polarisation lies at 32° from a and the last at 26° from c, 78° apart.", "Up to 9 eV, the mean ε₂, smoothed by 0.1 eV, has a peak of 11 at 3.6 eV.", "The mean index rises by 0.5354 from 656 to 486 nm, for an Abbe number of 4.4, which doesn't count, since the crystal absorbs at or near those wavelengths.", "Sunlight (AM1.5G) offers 11.4 mA/cm² above the band gap of 2.16 eV, of which a film 500 nm thick on a mirror, with no reflection at its front, absorbs 11.1. With only the radiative loss of a perfect absorber with that gap, a film's efficiency would be 18.9%. That is as uncertain as the absorption near the edge.", "The shift exceeds the gap that it corrects, so the strength of the absorption near the edge is uncertain. Where that absorption is strong, the index is uncertain too, even at long wavelengths. In a magnet one shift for all transitions is crude, and those within an ion's own shell, which colour many such crystals, are missing.", "The remaining notes are on the crystal's structure and ground state.", "The crystal's relaxation began in space group P-31c with 18 atoms in the primitive cell, and didn't keep that symmetry.", "The magnetic order is undecided, since the order that was lowest in rougher runs has no final run on this structure.", "The pattern of the opposed spins is in doubt, since the order that was lowest in rougher runs seems to lack a change of structure by which the ground state gained.", "The crystal has moments on Cu, which has no U, and in our tests on such compounds the gap in r²SCAN+U was typically a third of HSE06's."]}, "run_times": {"this_property": ["HSE06 single point with band energies (36 atoms, 24 k-points, bands at 7 k-points, spin-polarised): 72 s on 16 vCPUs (AMD EPYC).", "r²SCAN+U single point with independent-particle optics (36 atoms, 108 k-points, 279 bands, k·p interpolation between the k-points, spin-polarised): 2.0 min on 16 vCPUs (AMD EPYC).", "r²SCAN+U single point with independent-particle optics (36 atoms, 108 k-points, 1 k-point for the optics, 64 empty bands, spin-polarised): 62 s on 16 vCPUs (AMD EPYC).", "Together these used 68 vCPU-minutes."]}}